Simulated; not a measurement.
{"formula": "BaSi2", "space_group": "Pnma", "property": "lattice thermal conductivity", "of": {"temperature_K": 300}, "method": {"name": "the phonons' Boltzmann equation with three-phonon, four-phonon and isotope scattering, and wave-like tunnelling between branches, on forces from r²SCAN", "program": "The DFT code, phono3py 4.13 and FourPhonon 1.3, with our own scripts for the force constants", "known_error": "In our test of r²SCAN near 300 K on 44 crystals that are bonded in three dimensions, it lay typically 13% above single crystals' measured values and 50% above polycrystals', and one in ten was off by a factor of 2."}, "notes": ["The conductivity is a mean over directions, for the perfect lattice as it is at 0 K, whether or not that survives to this temperature.", "The force constants were fitted to the forces in 58 randomly displaced supercells, with Born charges found by perturbation theory with r²SCAN.", "The strongest bonds set the cubic forces' share, which says little of a loosely held atom.", "The carriers' medians are weighted by the heat that each mode carries, and that of the free path needn't be the product of the other two. These medians follow whichever modes still carry the heat, so more scattering can raise them.", "Branches are counted from the lowest at each wavevector.", "The phonons' mesh has 315 wavevectors, and a listed mode's share of the heat is that of all its equivalent wavevectors together. The modes nearest Γ also stand for the longer waves that the mesh misses, so their shares, and those of the lowest frequencies, depend on the mesh.", "Tunnelling between branches is in the conductivity, and is left out of the shares of the heat and of the medians.", "The grains' walls are taken to scatter every phonon. The values by axis within one grain have the bulk crystal's tunnelling.", "An element's sites are numbered in the order in which the structure lists them.", "Wavevectors q are in the reciprocal axes of the conventional cell."], "structure": {"cell": {"a": 9.019, "b": 6.762, "c": 11.605}, "sites": [["Ba", "4c", 0.0142, 0.25, 0.1923], ["Ba", "4c", 0.3418, 0.25, 0.9047], ["Si", "4c", 0.1981, 0.25, 0.4667], ["Si", "4c", 0.4142, 0.25, 0.5897], ["Si", "8d", 0.1948, 0.0733, 0.6445]], "relaxed_in": "r²SCAN", "starting_structure": "a calculated one from the Materials Project"}, "values": {"conductivity_W_per_m_K": 1.4, "conductivity_by_axis_W_per_m_K": {"a": 1.3, "b": 1.6, "c": 1.4}, "isotopically_pure_conductivity_W_per_m_K": 1.4, "conductivity_in_100_nm_grains_W_per_m_K": 0.98, "conductivity_by_axis_within_one_100_nm_grain_W_per_m_K": {"a": 0.89, "b": 1.1, "c": 0.96}, "frequency_below_which_heat_is_carried_in_100_nm_grains_cm-1": {"50%": 38, "90%": 86}, "percent_of_heat_by_the_lowest_three_branches_in_100_nm_grains": 67, "lattice_thermal_diffusivity_mm2_per_s": 1.1, "isochoric_heat_capacity_MJ_per_m3_K": 1.28, "heat_carriers": {"median_free_path_nm": 35, "median_speed_km_per_s": 2.2, "median_lifetime_ps": 15, "percent_of_heat_capacity_that_carries_half_the_heat": 0.51}, "frequency_below_which_heat_is_carried_cm-1": {"50%": 32, "90%": 76}, "percent_of_heat_by_frequency_cm-1": {"0 to 20": 24, "20 to 30": 17, "30 to 40": 26, "40 to 50": 12, "50 to 60": 7, "60 to 70": 3, "70 to 80": 2, "80 to 90": 4, "90 to 100": 3, "over 100": 2}, "percent_of_heat_by_branch": {"1": 24, "2": 26, "3": 27, "4": 4, "5": 4, "6": 1, "7 to 72": 14}, "modes_that_carry_the_most_heat": [{"branch": 3, "at": "q = (0, 1/9, 0)", "equivalent_wavevectors": 2, "frequency_cm-1": 23, "speed_km_per_s": 4.1, "lifetime_ps": 39, "percent_of_heat": 3.3}, {"branch": 3, "at": "q = (0, 0, 1/5)", "equivalent_wavevectors": 2, "frequency_cm-1": 24, "speed_km_per_s": 4.0, "lifetime_ps": 37, "percent_of_heat": 3.2}, {"branch": 3, "at": "q = (0, 1/9, 1/5)", "equivalent_wavevectors": 4, "frequency_cm-1": 32, "speed_km_per_s": 3.9, "lifetime_ps": 23, "percent_of_heat": 3.0}, {"branch": 3, "at": "q = (1/7, 1/9, 1/5)", "equivalent_wavevectors": 8, "frequency_cm-1": 38, "speed_km_per_s": 3.6, "lifetime_ps": 15, "percent_of_heat": 2.9}, {"branch": 3, "at": "q = (1/7, 1/9, 0)", "equivalent_wavevectors": 4, "frequency_cm-1": 31, "speed_km_per_s": 3.9, "lifetime_ps": 22, "percent_of_heat": 2.9}, {"branch": 3, "at": "q = (1/7, 0, 1/5)", "equivalent_wavevectors": 4, "frequency_cm-1": 31, "speed_km_per_s": 3.8, "lifetime_ps": 22, "percent_of_heat": 2.8}, {"branch": 3, "at": "q = (1/7, 0, 0)", "equivalent_wavevectors": 2, "frequency_cm-1": 19, "speed_km_per_s": 3.4, "lifetime_ps": 46, "percent_of_heat": 2.6}, {"branch": 2, "at": "q = (0, 1/9, 0)", "equivalent_wavevectors": 2, "frequency_cm-1": 14, "speed_km_per_s": 2.5, "lifetime_ps": 79, "percent_of_heat": 2.5}], "heat_capacity_weighted_anharmonic_linewidth_percent_of_frequency": 2.4, "cubic_forces_at_classical_thermal_displacements_percent_of_harmonic": 20, "four_phonon_percent_of_heat_carrying_phonons_scattering": 5, "tunnelling_percent_of_conductivity": 7}, "measured": ["The measured thermal conductivity of the lattice is 1.6 W/(m K), at room temperature, on a polycrystal (quoted by Knoop, thesis, 2022).", "Defects scatter too, so a real sample's value tends to lie below a perfect crystal's.", "Measured: thermal conductivity 1.55 W/(m K) (293 K).", "Measured: thermal conductivity 1.55 W/(m K) (293 K, approximate)."], "ground_state": {"method": "r²SCAN", "program": "dft", "energy_above_hull_meV_per_atom": 0, "magnetic_order": "none"}, "notes_on_the_results": {"notes": ["The conductivity would be 5% higher without four-phonon scattering, and unchanged in the relaxation-time approximation.", "Our own correction for the longest sound waves, which phono3py's mesh samples poorly, gives 16% of the conductivity.", "Tunnelling isn't calculated again for the mean values without four-phonon scattering, with one isotope of each element and in grains, but is held at 0.09 W/(m K).", "By the fitted force constants, the lowest optical mode at Γ is 54 cm⁻¹, moving the atoms mostly along b, with 84% of its kinetic energy on Ba (75% on Ba1) and 16% on Si; and the lowest mode of the waves that double the cell, at q = (0, 0, 1/2), is 33 cm⁻¹, moving the atoms mostly along b, with 75% of its kinetic energy on Ba (40% on Ba1 and 35% on Ba2) and 25% on Si (13% on Si3). Under 40 cm⁻¹ the fit can be off by tens of cm⁻¹, and can hide a weak instability.", "A separate calculation of its harmonic spectrum, by frozen waves, found no imaginary mode at its own wavevectors.", "The remaining notes are on the crystal's structure and ground state.", "At its size, the gap in r²SCAN is typically 20 to 40% too narrow, by our tests, and can be under half the real one."]}, "run_times": {"this_property": ["Drawing of randomly displaced supercells: 2 s on 4 vCPUs (AMD EPYC).", "r²SCAN single point, 62 runs: from 12 s (72 atoms, 4 k-points) to 58 s (120 atoms, 6 k-points) on 16 vCPUs (AMD EPYC), summing to 26 min.", "r²SCAN DFPT permittivity and Born charges with their ground state (24 atoms, 36 k-points, further k-points of its own for the field's response): 87 s on 16 vCPUs (AMD EPYC).", "phono3py and FourPhonon, phonon Boltzmann transport with three-phonon scattering and randomly sampled four-phonon processes, after a fit of force constants to given forces (24 atoms, 315 three-phonon q-points): 5.5 min on 16 vCPUs (AMD EPYC).", "Together these used 8.7 vCPU-hours."]}}